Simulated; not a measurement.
{"formula": "NdZn11", "space_group": "I4_1/amd", "property": "Bader charges", "method": {"name": "r²SCAN, with Bader's analysis of the density", "program": "our DFT code", "known_error": "In our tests on ten compounds of lanthanides with 4f in the core, our DFT code's charge on the lanthanide was 0.03 to 0.08 e higher than VASP's, and no other element's differed by more."}, "notes": ["Sites are numbered by element in the order of the structure's list, and are given only where an element's atoms differ by 0.05 e or more.", "A Bader charge is not an oxidation state: in a salt it's usually smaller, and in an alloy it also counts how the atoms share the space.", "Our own script averages the atoms' charges, and gives any maximum of the density on a bond between two like atoms of a non-metal or metalloid to those atoms.", "Electrons between the atoms, as in an electride, count as an atom's unless the density has a maximum there.", "The remaining notes are on the crystal's structure and ground state.", "Nd is calculated as trivalent, with its 4f electrons held in the core, so their moment and levels are left out. Its PAW file is pslibrary's, regenerated with an added f projector that was set by agreement with VASP."], "caution": "The crystal's structure or ground state is in some doubt; see the notes after the results.", "structure": {"origin_choice": 2, "cell": {"a": 10.49, "c": 6.749}, "sites": [["Nd", "4a", 0, 0.75, 0.125], ["Zn", "4b", 0, 0.25, 0.375], ["Zn", "8d", 0, 0, 0.5], ["Zn", "32i", 0.1223, 0.0441, 0.1787]], "relaxed_in": "r²SCAN", "starting_structure": "a measured one from the Crystallography Open Database"}, "values": {"mean_charges_e": {"Nd": 1.46, "Zn": -0.13}, "charges_of_unlike_sites_e": {"Zn1": -0.02, "Zn2": -0.14, "Zn3": -0.15}, "mean_basin_volumes_Å3": {"Nd": 20.7, "Zn": 15.0}}, "ground_state": {"method": "r²SCAN", "program": "our DFT code", "energy_above_hull_meV_per_atom": 0, "magnetic_order_without_4f_moments": "none"}, "notes_on_the_results": {"notes": ["The remaining notes are on the crystal's structure and ground state.", "Learned potentials relaxed some other structures of this formula and put them higher, and DFT didn't calculate them, so one may still be lower."]}, "run_times": {"this_property": ["Our DFT code, r²SCAN single point with Bader charges (24 atoms, 256 k-points): 31 s on 16 vCPUs (AMD EPYC)."]}}